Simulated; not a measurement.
{"formula": "GeS2", "space_group": "P2_1/c", "property": "the gap and the moments in a hybrid functional", "method": {"name": "a hybrid functional, starting from the crystal as relaxed in r²SCAN+rVV10", "program": "dft", "settings": {"hybrid": "PBE0"}, "run_in": "PBE0", "as_run": ["The DFT code calculated the crystal as relaxed in r²SCAN+rVV10, with no atom moved, in PBE0, which has 25% exact exchange at every range, with the rest of exchange and correlation from PBE."], "in_general": "Bands and any moments are made self-consistent in the hybrid from the ground state's magnetic order, with atoms held and without spin–orbit coupling. The less a crystal screens, the more exact exchange it needs. In our tests against 125 nonmagnetic solids' measured gaps, HSE06 was mostly nearer where PBE0 gave under 5 eV, which averaged 0.5 too wide. PBE0 was nearer above. Beyond 6.5 eV both fell short. The DFT code gives the levels and the moments, and our own scripts find the band edges among them."}, "notes": ["The DFT code calculated the crystal as relaxed in r²SCAN+rVV10, with no atom moved, in PBE0, which has 25% exact exchange at every range, with the rest of exchange and correlation from PBE."], "structure": {"cell": {"a": 6.719, "b": 16.122, "c": 11.445, "beta": 90.79}, "sites": [["Ge", "4e", 0.1576, 0.1527, 0.279], ["Ge", "4e", 0.1734, 0.6925, 0.7761], ["Ge", "4e", 0.329, 0.1516, 0.7208], ["Ge", "4e", 0.3399, 0.5026, 0.7045], ["S", "4e", 0.0731, 0.1691, 0.5998], ["S", "4e", 0.1686, 0.6772, 0.2133], ["S", "4e", 0.1763, 0.6091, 0.622], ["S", "4e", 0.2213, 0.0364, 0.3779], ["S", "4e", 0.2727, 0.1129, 0.1053], ["S", "4e", 0.3293, 0.2442, 0.8633], ["S", "4e", 0.3332, 0.0257, 0.8006], ["S", "4e", 0.4202, 0.6677, 0.9019]], "relaxed_in": "r²SCAN+rVV10", "starting_structure": "a measured one from the Crystallography Open Database"}, "values": {"band_gap_by_PBE0_in_eV": 4.19}, "notes_on_the_results": {"notes": ["Band gap (PBE0): 4.19 eV, direct, at Γ. r²SCAN+rVV10's own gap is 2.72 eV, and direct."]}, "run_times": {"this_calculation": ["PBE0 single point with band energies (48 atoms, 4 k-points, bands at 8 k-points): 1.8 min on 32 vCPUs (AMD EPYC)."]}}